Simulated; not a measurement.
{"formula": "Mg2NiRuGe2", "space_group": "Ibam", "property": "optical response and colour of a metal", "method": {"name": "r²SCAN", "program": "dft", "known_error": "In our tests on 21 metals, its reflectance near 633 nm missed the measured one by 4 percentage points in the median, but by 19 to 28 in copper, TiN and AuAl₂, and in an earlier test by 38 in VN."}, "notes": ["The spectrum is that of independent particles, without local fields or spin–orbit coupling. The free electrons' damping isn't calculated, but taken as 0.1 eV. The transitions between bands are smeared by 0.1 eV, and their lifetimes, which would smooth peaks and dips, are left out.", "A reflectance is a flat surface's at normal incidence, and the colour is that of its mirror reflection in daylight. They and ε are means over polarisations. The film is free-standing and has that mean ε, and the sunlight is AM1.5G. The sphere is far smaller than the wavelength, and a value for a range is a mean over photon energy.", "The lowest plasmon is taken as the first energy at which ε₁ rises through zero with an ε₂ under 2, or under 5 if that zero is sharp. The strongest peak of energy loss can lie far higher. Over 8 eV ε₁ often grazes zero, so the plasmon can be many eV wide, and another zero could have counted. Its energy hasn't been tested against measurement."], "values": {"unscreened_plasma_energy_of_free_electrons_eV": 3.24, "least_unscreened_plasma_energy_over_polarisations_eV": 2.58, "polarisation_of_plasmon_and_onset": "along c", "lowest_plasmon_eV": 17.35, "interband_onset_eV": null, "reflectance_percent": {"450 nm": 38, "550 nm": 46, "633 nm": 52, "650 nm": 52}, "permittivity_at_633_nm": {"ε1": -0.81, "ε2": 15}, "interband_ε2": {"0.5 eV": 54, "0.75 eV": 35, "1 eV": 22, "1.25 eV": 19, "1.5 eV": 23, "2 eV": 15, "3 eV": 9.4, "5 eV": 8.5}, "plasmonic_quality_−ε1/ε2_at_633_nm": 0.05, "colour_CIELAB": {"L*": 74, "a*": 2, "b*": 9, "C*": 10}, "sunlight_absorbed_by_an_opaque_piece_percent": 48, "daylight_through_a_10_nm_film_percent": 34, "width_of_hyperbolic_range_eV": 0.0, "absorption_of_a_small_sphere_in_water_um2_per_um3": {"400 to 700 nm": 19, "700 to 1350 nm": 6.4}, "mean_interband_ε2_from_800_to_2500_nm": 28}, "structure": {"cell": {"a": 5.604, "b": 12.036, "c": 5.847}, "sites": [["Mg", "8j", 0.247, 0.1573, 0], ["Ni", "4a", 0, 0, 0.25], ["Ru", "4b", 0.5, 0, 0.25], ["Ge", "8j", 0.2467, 0.886, 0]], "relaxed_in": "r²SCAN", "starting_structure": "a calculated one from the Alexandria database"}, "ground_state": {"method": "r²SCAN", "program": "dft", "energy_above_hull_meV_per_atom": 8, "magnetic_order": "none"}, "notes_on_the_results": {"notes": ["The free electrons' plasma energy is 3.24 eV (2.9 along a, 2.6 along b and 4.1 along c). The plasmon is given for light polarised along c, where the crystal conducts best. That polarisation's ε₁ first rises through zero at 2.53 eV, but with an ε₂ of 11 that is too damped to count as a plasmon. The lowest zero that is sharp, or has little loss, is the plasmon at 17.35 eV.", "Up to 8 eV, the mean ε₂ of the transitions between bands has a local peak of 13 at 4.0 eV. For light polarised along c, the ε₂ of the transitions between bands is already over 1 at 0.3 eV, the lowest energy that is looked at, so no onset is given. A clear window, in which it stays under 1 just above the plasmon, is looked for only where the plasmon lies under 5 eV.", "At 633 nm, by axis, ε is 3.7 + 18i along a, −3.9 + 12i along b and −2.2 + 17i along c. Depending on the polarisation, it reflects 49% along a, 53% along b and 53% along c, a contrast of 4 points.", "The absorption of a small sphere of it in water has no strong, clear peak between 0.5 and 5 eV, but rises to 55 μm² per μm³ by 5 eV. The sphere's plasmon needs ε₁ near −3.5 and a small ε₂.", "From 1.03 eV to 2.21 eV, ε₁ is negative for one polarisation and positive for another, and that is the widest of several such stretches. But to count as hyperbolic it has to be larger in size than ε₂ in both, and no such range is 0.05 eV wide. Within that stretch it comes nearest at 1.19 eV, where ε is 4.0 + 20i along a, 5.0 + 17i along b and −5.3 + 19i along c."]}, "run_times": {"this_property": ["r²SCAN single point with independent-particle optics (12 atoms, 320 k-points, 160-point k-mesh for the optics, 163 bands, k·p interpolation between the k-points): 2.3 min on 4 vCPUs (AMD EPYC)."]}}